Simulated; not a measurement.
{"film": "Cu", "face": "Cu(111)", "precursor": "Cu(hfac)2", "co_reactants": ["O2", "H2"], "abbreviations": {"Hhfac": "hexafluoroacetylacetone (enol), C5H2O2F6", "hfac": "hexafluoroacetylacetonate, C5HO2F6"}, "about": "A calculated cycle of thermal atomic layer deposition (ALD), in growth on one face of the film itself, so it says nothing of nucleation on another material. Its values are calculated, and use a measurement only where they say so. The precursor and the process may never have been tried, and volatility wasn't calculated. * marks an adsorbed species, (g) a gas and (s) a solid. Formulas show which atoms are joined, and no multiple bonds.", "caveat": "In rev-vdW-DF2's tests of this slab with Cl, CO and an adatom, a finer k-mesh than the energies' moved an energy of adsorption by up to 0.02 eV (1.4%), a wider cell (where the site was the same) by 0.03 eV (2.2%), and more held layers by 0.04 eV (3.0%), where the percentages are of those energies' mean size.", "series": ["Thermal ALD on Cu(111) with O2 and then H2, in which the metal's precursor changes", "Thermal ALD on Cu(111) from Cu(hfac)2, in which the co-reactant changes", "Thermal ALD from Cu(hfac)2 and O2 and then H2, in which the film or its face changes"], "conditions": "Cu(hfac)2 at 10 Pa for 2 s, then O2 at 100 Pa for 10 s, then H2 at 100 Pa for 10 s, each followed by 5 s in vacuum.", "method": {"slab": "The slab was cut from the crystal at rev-vdW-DF2's lattice (a = 3.608 Å), and is 6.2 Å thick, with its lowest 50% of atoms held.", "dft": "Plane-wave PAW DFT in our DFT code. Each adsorbed fragment and each step was calculated alone on a slab about 11 to 14 Å wide. Learned potentials proposed poses and paths, and rev-vdW-DF2 gave the structures and the adsorbates' harmonic vibrations. r²SCAN+rVV10, optB88-vdW and RPBE are single points on those. optB88-vdW is close kin to rev-vdW-DF2, so their agreement shows little. RPBE has no dispersion, and can leave a molecule unbound on those structures, which acts as a false barrier to its landing, so its kinetics means little for bulky precursors.", "network": "The steps were listed by rule: the loss of each ligand, the scissions of small fragments, chosen transfers of H and of ligands, and the ways to volatile products. A step outside that list may be faster. A metal complex or silane that any of our cycles doses is taken only in the pose in which it lands, even where a step makes it on the face. Some have a form that is lower by 0.2 to about 2 eV, so such a step can be far too slow. A larger ligand breaks down only by the one or two routes that a rough search with the learned potential PET-MAD found easiest, and takes H in one order. That choice matters: for one Ru precursor, adding other cycles' carbon fragments cut the growth 7 to 600 times, and the precursor's own deposition thousands of times.", "rates": "Harmonic transition-state theory, on the adsorbates' own modes less a saddle's lowest, with those under 50 cm⁻¹ raised to that, and ideal gases with their full entropy. There's no tunnelling, and equivalent paths count once. Diffusion and a molecule's landing in its adsorbed state are assumed to have no barrier. An atom joins or leaves a solid, with no barrier, as a bare adatom. On a flat face a lone one usually lies well above the solid, so the last ligand may leave more easily at a real step or island. A metal atom can also do so with one of the face's O, as at a kink, and in a further run with one halogen. Either can give etching, which may or may not be real. Where DFT's layers of a compound film's own elements, or of Al or Zn, gather into islands, atoms also pass straight between those and the solids, which can speed etching as well as growth, though a step's values are a lone adatom's. Other atoms first have to leave theirs.", "simulation": "Our own mean-field rate equations, with 15 sites a nm² and nothing fitted to measurements, ran from the clean face for up to 100 cycles. Residues can go on building up for thousands, so even a growth that isn't marked as still changing may later fall, or stop. By-products never return, one with a metal, Si or B but no C or H leaves no faster than its vapour pressure in that functional allows (where it isn't also a reactant, and the calculated solids and 100 Pa of O2 can make it up; RPBE's is often many powers of ten above the others', and can give false etching), and the face keeps its structure. In a cycle, residues stay on top and block the face, and a solid that their chemical potentials favour is only noted. The precursor was also run by itself, on the steps that all its cycles on this face share, and once more with its metal's carbides, nitrides, oxides and phosphides free to grow and one atomic layer of the film within reach. Any carbon of its own can also become graphite, with no barrier, in a third such run, and in no other. In those three its own O, and its N except on a nitride, are crowded as its other fragments are. No other solid has a surface of its own, so the model can miss the growth of an oxide that ends a real window. The cycles ended sooner only where they repeated exactly, or were very slow to integrate. Any others are marked as still changing if their deposit varied by over 5% plus 0.005 atoms a nm² in the last 30, unless they swing. A swing's mean can depend on the time steps. Bare foreign adatoms that are under 1e-20 a site name no solid, unless the face also holds islands of them, or bare carbon chains.", "crowding": "A fragment's binding weakens as in DFT's layers of it, or of one with the same two or more atoms other than H, and steeply beyond the densest, which a small cell can make too sharp for a large ligand. Any other, and NH3, is raised by the layer's spreading pressure times its van der Waals footprint, and if it's volatile by at most its binding. Any attraction in DFT's layers is left out, unless single atoms gather into islands. A gas with a calculated vapour pressure counts as volatile above 1e-4 Pa, a sharp switch that can itself start or stop the growth. Only this cycle's own layers lend their curves, so another cycle on this face may crowd the same fragment differently. A molecule that may lie on top of the layer takes almost no room, so one that evaporates slowly can pile up past a layer. A metal complex's saddle is raised as its reactants are, and any other by the mean of its two sides. There are no hydrogen bonds between unlike species, so NH3 and H2O are hindered too much. In 5678 of our rev-vdW-DF2 calculations of a fragment or a saddle in a layer of another, made after this rule was chosen, the mean rise was 0.52 eV, and 0.80 eV by this rule, whose mean error was 0.50 eV (77% of the rises' mean size). 40% of those layers were of O, CO, Cl or F, and 75% on pure metals. A full layer can jam, since a step's products need their whole size in it, which can give a false lack of growth. Growth can be very sensitive to those sizes: making one residue 7% smaller cut one cycle's a hundredfold, and giving fragments that differ only in H their own sizes, in place of one, moved some onsets by over 200 K, in several functionals alike. The model also assumes that H crowds only H, that bare metal atoms crowd only each other, that a co-reactant's own O, N, halogen, Si, B, Al or Zn species crowd only each other (but for O beside a halide or oxide precursor), and that all the rest crowd each other. In DFT's layers those groups do crowd each other. The assumption stands in for a real layer's defects and for reactions on top of it, so the groups' amounts can add up to more than a real face holds. One further run has a single group. Where a layer was calculated in two cells, and its lone fragment binds more strongly in the wider one than in the narrower, that gain is left out, as is any smaller repulsion."}, "checks_against_measurements": ["This model missed our pass mark against published processes (70% of each outcome right, and temperatures within 50 K, better than guessing their median and 75% in order). So did an earlier version, whose cases guided its changes. It ran at its own doses, on flat faces, and is fitted to no case, but wasn't built blind to any. Growth counted, self-limited or not, at any temperature that the paper tried, unless one foreign solid stayed favoured. The figures are rev-vdW-DF2's. Its new cases are too few for a pass. Of 6 processes that grew the metal, it grew it in 3, but all of those are just old cases with one more dose. In 6 that grew an oxide or a nitride, it grew no metal, but nothing else either. For 7 precursors, its temperatures of decomposition were a mean 219 K from the published ones (42% of the absolute temperature; +162 K with its sign), or 120 K (23%; +40 K) if their carbon can become graphite, against 85 K for guessing their median. Many of the published ones are only upper bounds, and one is disputed. On the old cases, which are no test of the changes, it grew the metal in 19 of the 24 that did (RPBE in 4, and rev-vdW-DF2 in 2 if every adsorbate crowds every other), and wrongly in 3 of the 11 that didn't. It was off by 78 K (16%; +58 K) in 18 lowest reported temperatures of growth, against 47 K for guessing, and by 267 K (50%; +255 K) in 8 of decomposition, or 126 K (24%; +37 K) with graphite, against 86 K. Temperatures outside 50 to 650 °C count as those ends, and without graphite 9 of the 15 precursors didn't decompose below 650 °C. Most of the processes that grew the metal burn the ligands of Ru, Rh or Ir, and none confirms the model's growth from a chloride, or of a silicide or an aluminide.", "The model also missed our pass mark on published processes for Co, Cu, Ni, Pt, W and four nitrides, with no silicide or aluminide among them. They were listed beforehand, but the model was then changed after runs on closely related cycles, and a few weren't calculated. In rev-vdW-DF2 it grew the metal in 13 of 15 that did (7 if every adsorbate crowds every other, and 4 in RPBE), though two of those were only a Cu precursor's own decomposition. The count stayed at 13 until more of nitrogen's steps were added, which made it 14, but that came after these results had been seen, so the gain is no test. It grew the metal in just 2 of 12 more that had been set aside as poorer tests. It grew a conducting nitride in 2 of 10 that did, and only from 450 °C. Of 28 that gave an oxide, another nitride or nothing, it wrongly grew the conductor in 11 (4 with that crowding), and nothing in 14. With O₂ or O₃ as the only co-reactant, all 12 processes of Co, Cu, Ni and W really gave oxides, but it gave the metal in 7. It was off by a mean 122 K (23% of the absolute temperature; +89 K with its sign) in 11 lowest reported temperatures of growth, most of all on the nitrides, against 79 K for guessing their median. In 11 temperatures of decomposition, many only bounds and none on Cu or Ni, it was off by 264 K (51%; +264 K), or 135 K (26%; +84 K) with graphite, against 66 K. Those figures count as 650 °C the 2 that didn't grow below that, and the 7 that didn't decompose (1 with graphite).", "Against the tabulated enthalpies of 26 whole reactions of 12 precursors (halides, carbonyls and RuO₄), for each molecule of precursor, the mean absolute error was 1.57 eV (47% of the mean size) in rev-vdW-DF2, 1.59 (47%) in r²SCAN+rVV10, 1.94 (57%) in optB88-vdW and 1.76 (52%) in RPBE. Every one was too far uphill in every method, so the methods' spread doesn't show this error. VASP repeated three of them in all but RPBE, and was a further 0.05 to 0.36 eV uphill (2% to 13% of the error). In rev-vdW-DF2, 93 differences between them of over 0.3 eV (5.1 on average) were 15% off, and 95% had the right sign. So rev-vdW-DF2 missed our pass mark (0.5 eV and 15%). For 3 that burn two precursors' ligands, the mean absolute error was 5.53 eV (8.9% of the mean size) in rev-vdW-DF2, 4.46 (7.1%) in r²SCAN+rVV10, 5.67 (9.1%) in optB88-vdW and 4.88 (7.8%) in RPBE. So rev-vdW-DF2 missed our pass mark (the same).", "Against 15 barriers of small molecules on Ru, Rh, Ir and NiAl, derived from measurements (three are those of functionals that match molecular beams, one of them RPBE), the mean absolute error was 0.41 eV (46% of the mean size) in rev-vdW-DF2, 0.50 (55%) in r²SCAN+rVV10, 0.35 (39%) in optB88-vdW and 0.16 (18%) in RPBE. On average rev-vdW-DF2 put the 7 from the gas 0.56 eV (77%) too low, the 5 splittings on the surface 0.29 eV (31%) too low and the 3 recombinations 0.28 eV (22%) too high. In rev-vdW-DF2, 29 differences between them of over 0.2 eV (0.87 on average) were 58% off, and 86% had the right sign. So rev-vdW-DF2 missed our pass mark (0.2 eV and 25%, with differences under 50% off and 85% right in sign). RPBE met it. Trends between faces are barely tested. No measured case had a halogen, a precursor or a large ligand, or was on Mo or a silicide.", "Against 9 binding energies of H, O and small molecules on Ru, Rh and Ir, derived from measurements, the mean absolute error was 0.33 eV (29% of the mean size) in rev-vdW-DF2, 0.49 (43%) in r²SCAN+rVV10, 0.33 (29%) in optB88-vdW and 0.29 (25%) in RPBE. In rev-vdW-DF2, all of them were too strong. RPBE's error is mostly that of NH₃ and two alkanes, which it binds too weakly or not at all. In rev-vdW-DF2, 7 differences between them of over 0.2 eV (0.61 on average) were 25% off, and 100% had the right sign. So rev-vdW-DF2 missed our pass mark (0.2 eV and 25%, with differences under 50% off and 85% right in sign). Trends between faces are barely tested. No measured case had a halogen, a precursor or a large ligand, or was on Mo or a compound."], "this_network": {"fragments": 111, "steps": {"with a saddle": 175, "with an estimated top": 2, "dropped, since a fragment of theirs falls apart by itself": 1}, "layers": 12}, "how_steps_are_given": "All are for the bare face, and count from reactants that lie apart, so crowding changes them. A rate is the constant times each reactant's coverage, and a landing's is for one site at its dose's pressure. The bonds and the prefactor are rev-vdW-DF2's, and the prefactor goes with the electronic barrier at 300 °C. The lists of fastest steps rank only scissions, chosen transfers and desorption, and not additions or most other reverse steps, which may be faster.", "cycle": {"simulation": "rev-vdW-DF2's at 400 °C", "outcome": "self-limited growth", "its last cycle's balance for each Cu atom, to two figures, without traces but with side reactions, which an endless supply of gas can make huge": "Cu(hfac)2(g) + 5.3 H2(g) + 5 O2(g) → Cu(s) + 0.6 Hhfac(g) + 0.23 CF2O(g) + 0.2 CH2CO(g) + 5.2 CO2(g) + 0.083 C2H2(g) + 0.86 CO(g) + 0.049 CH3(g) + 0.074 CH4(g) + 1.2 H2O(g) + 7.9 HF(g)", "route": "One closed route along that cycle's net flows, for one unit of Cu. Others run beside it, so its net reaction needn't be the balance.", "net": {"reaction": "Cu(hfac)2(g) + 5 H2(g) + 8 O2(g) → Cu(s) + 10 CO2(g) + 12 HF(g)", "electronic energy, and free energy at 200, 300 and 400 °C with each gas at 1 bar, in eV": {"rev-vdW-DF2": [-39.52, -44.84, -46.06, -47.28], "r²SCAN+rVV10": [-38.42, -43.73, -44.95, -46.17], "optB88-vdW": [-39.38, -44.7, -45.92, -47.14], "RPBE": [-41.23, -46.55, -47.77, -48.99]}, "agreement": "The functionals agree on the sign at 300 °C, where they differ by up to 2.82 eV, or 6% of its mean size.", "by_other_methods": {"about": "Enthalpy at 298 K, partly from measurement. The gases and the solid's free atoms are in each method, in Gaussians, with rev-vdW-DF2's vibrations. The atoms condense by their elements' measured enthalpies of sublimation (CRC Handbook, 2000), and a compound forms from its elements in rev-vdW-DF2. It has no spin–orbit coupling, whose lowering of a heavy atom would put deposition further downhill. No rate or simulation uses it. Against the tabulated enthalpies of 12 reductions of gaseous halides and oxides by H₂, the mean absolute error was 0.46 eV (20% of the mean size) in ωB97M-V, 0.55 (23%) in ωB97M(2) and 0.35 (15%) in CCSD(T). So ωB97M-V missed our pass mark (0.5 eV and 15%). On the 26 reactions by which the slabs' methods were checked, the mean absolute error was 0.72 eV (21% of the mean size) in ωB97M-V, 0.85 (25%) in ωB97M(2) and 0.32 (9.4%) in CCSD(T). On the 3 that burn ligands, the mean absolute error was 1.68 eV (2.7% of the mean size) in ωB97M-V, 1.68 (2.7%) in ωB97M(2) and 0.32 (2.1%) in CCSD(T) (on the 1 that gave a value). No scored case had Rh or Ir.", "enthalpy_at_25_°C_eV": {"ωB97M-V": -40.55, "ωB97M(2)": -41.54}}}, "doses": [{"dose": "Cu(hfac)2", "sum": "Cu(hfac)2(g) → Cu(s) + 2 CF3C(O)CC(CF3)O* + H2(g)", "steps": [{"step": "Cu(hfac)2(g) → Cu(hfac)2*", "rev-vdW-DF2": [-1.65, 0.0, 3.6, 3.5, 3.5], "r²SCAN+rVV10": [-2.08, 0.0, 3.6, 3.5, 3.5], "optB88-vdW": [-2.04, 0.0, 3.6, 3.5, 3.5], "RPBE": [0.42, 0.42, -5.9, -4.9, -4.2]}, {"step": "Cu(hfac)2* → Cu(hfac)* + hfac*", "rev-vdW-DF2": [0.04, 0.1, 11.5, 11.7, 11.9], "r²SCAN+rVV10": [-0.01, 0.11, 11.4, 11.6, 11.8], "optB88-vdW": [0.16, 0.16, 11.6, 11.8, 11.9], "RPBE": [-0.17, 0.04, 12.1, 12.2, 12.3], "bonds_at_the_saddle": "Cu–O 2.46 Å", "log10_prefactor": 12.6}, {"step": "Cu(hfac)* → Cu* + hfac*", "rev-vdW-DF2": [0.62, 0.69, 5.7, 7.0, 7.9], "r²SCAN+rVV10": [0.56, 0.67, 5.9, 7.1, 8.0], "optB88-vdW": [0.59, 0.63, 6.4, 7.5, 8.3], "RPBE": [1.07, 1.07, 1.6, 3.6, 5.0], "bonds_at_the_saddle": "Cu–O 3.89 Å", "log10_prefactor": 13.0}, {"step": "hfac* → CF3C(O)CC(CF3)O* + H*", "times": "2", "rev-vdW-DF2": [0.37, 1.15, 1.7, 3.6, 4.9], "r²SCAN+rVV10": [0.22, 1.15, 1.8, 3.6, 4.9], "optB88-vdW": [0.46, 1.26, 0.6, 2.6, 4.1], "RPBE": [0.62, 1.3, 0.2, 2.3, 3.8], "bonds_at_the_saddle": "C–H 1.70 Å", "log10_prefactor": 13.7}, {"step": "2 H* → H2*", "rev-vdW-DF2": [0.37, 0.91, 4.5, 6.2, 7.4], "r²SCAN+rVV10": [0.67, 1.01, 3.6, 5.4, 6.7], "optB88-vdW": [0.27, 0.94, 4.3, 6.0, 7.2], "RPBE": [0.19, 0.94, 4.3, 6.0, 7.2], "bonds_at_the_saddle": "H–H 1.00 Å", "log10_prefactor": 14.2}, {"step": "H2* → H2(g)", "rev-vdW-DF2": [0.04, 0.04, 11.2, 11.1, 11.0], "r²SCAN+rVV10": [0.05, 0.05, 11.1, 11.1, 11.0], "optB88-vdW": [0.05, 0.05, 11.1, 11.0, 11.0], "RPBE": [-0.02, 0.0, 11.9, 11.6, 11.5], "log10_prefactor": 11.4}, {"step": "Cu* → Cu(s)", "reaction_energy_eV": {"rev-vdW-DF2": -0.81, "r²SCAN+rVV10": -0.97, "optB88-vdW": -0.76, "RPBE": -0.7}}]}, {"dose": "O2", "sum": "2 CF3C(O)CC(CF3)O* + 8 O2(g) → 10 CO2(g) + 12 F*", "steps": [{"step": "CF3C(O)CC(CF3)O* → CF2C(O)CC(CF3)O* + F*", "times": "2", "rev-vdW-DF2": [0.59, 0.94, 3.6, 5.3, 6.5], "r²SCAN+rVV10": [0.36, 0.93, 3.6, 5.3, 6.5], "optB88-vdW": [0.58, 0.91, 3.9, 5.5, 6.7], "RPBE": [0.94, 1.16, 1.2, 3.3, 4.8], "bonds_at_the_saddle": "C–F 1.98 Å", "log10_prefactor": 13.5}, {"step": "O2(g) → O2*", "times": "8", "rev-vdW-DF2": [-0.99, 0.0, 5.2, 5.1, 5.1], "r²SCAN+rVV10": [-1.16, 0.0, 5.2, 5.1, 5.1], "optB88-vdW": [-1.06, 0.0, 5.2, 5.1, 5.1], "RPBE": [-0.18, 0.0, 3.2, 3.0, 2.9]}, {"step": "O2* → 2 O*", "times": "8", "rev-vdW-DF2": [-2.51, 0.09, 12.3, 12.4, 12.5], "r²SCAN+rVV10": [-2.81, 0.12, 12.0, 12.2, 12.4], "optB88-vdW": [-2.51, 0.08, 12.4, 12.6, 12.6], "RPBE": [-2.35, 0.13, 11.9, 12.1, 12.3], "bonds_at_the_saddle": "O–O 1.74 Å", "log10_prefactor": 13.3}, {"step": "CF2C(O)CC(CF3)O* + O* → CF3C(O)CC(O)CF2O*", "times": "2", "rev-vdW-DF2": [-1.18, 0.25, 9.9, 10.4, 10.7], "r²SCAN+rVV10": [-1.17, 0.42, 8.1, 8.9, 9.4], "optB88-vdW": [-1.2, 0.21, 10.3, 10.7, 11.0], "RPBE": [-1.24, 0.18, 10.6, 11.0, 11.3], "bonds_at_the_saddle": "C–O 2.35 Å", "log10_prefactor": 12.6}, {"step": "CF3C(O)CC(O)CF2O* → CF3C(O)CC(O)CFO* + F*", "times": "2", "rev-vdW-DF2": [-0.41, 0.25, 10.3, 10.7, 11.0], "r²SCAN+rVV10": [-0.44, 0.23, 10.5, 10.9, 11.2], "optB88-vdW": [-0.45, 0.24, 10.4, 10.8, 11.1], "RPBE": [-0.57, 0.4, 8.7, 9.4, 9.9], "bonds_at_the_saddle": "C–F 1.66 Å", "log10_prefactor": 12.9}, {"step": "CF3C(O)CC(O)CFO* + O* → CF3C(O)CC(O)CF(O)O*", "times": "2", "rev-vdW-DF2": [0.27, 0.63, 5.7, 6.8, 7.6], "r²SCAN+rVV10": [0.13, 0.69, 5.0, 6.3, 7.1], "optB88-vdW": [0.31, 0.63, 5.7, 6.8, 7.6], "RPBE": [0.66, 0.75, 4.4, 5.7, 6.7], "bonds_at_the_saddle": "C–O 1.79 Å", "log10_prefactor": 12.3}, {"step": "CF3C(O)CC(O)CF(O)O* → CF3C(O)CCO* + OCFO*", "times": "2", "rev-vdW-DF2": [-1.28, 0.5, 8.4, 9.3, 9.9], "r²SCAN+rVV10": [-1.02, 0.68, 6.4, 7.7, 8.5], "optB88-vdW": [-1.33, 0.48, 8.6, 9.5, 10.1], "RPBE": [-2.13, 0.33, 10.2, 10.8, 11.2], "bonds_at_the_saddle": "C–C 1.93 Å", "log10_prefactor": 13.6}, {"step": "CF3C(O)CCO* + O* → CF3C(O)CC(O)O*", "times": "2", "rev-vdW-DF2": [-0.22, 0.32, 8.9, 9.4, 9.8], "r²SCAN+rVV10": [-0.28, 0.38, 8.2, 8.9, 9.4], "optB88-vdW": [-0.17, 0.34, 8.7, 9.3, 9.7], "RPBE": [0.05, 0.45, 7.5, 8.3, 8.9], "bonds_at_the_saddle": "C–O 2.00 Å", "log10_prefactor": 12.3}, {"step": "CF3C(O)CC(O)O* → CF2C(O)CC(O)O* + F*", "times": "2", "rev-vdW-DF2": [0.66, 4.4, 6.0, 7.0], "r²SCAN+rVV10": [0.55, 0.81, 4.7, 6.2, 7.2], "optB88-vdW": [0.64, 0.81, 4.8, 6.3, 7.3], "RPBE": [0.8, 1.04, 2.3, 4.2, 5.5], "bonds_at_the_saddle": "C–F 2.01 Å", "log10_prefactor": 13.4}, {"step": "CF2C(O)CC(O)O* + O* → OC(O)CC(O)CF2O*", "times": "2", "rev-vdW-DF2": [-1.15, 0.19, 10.3, 10.7, 10.9], "r²SCAN+rVV10": [-1.24, 0.23, 9.9, 10.3, 10.6], "optB88-vdW": [-1.13, 0.16, 10.6, 10.9, 11.1], "RPBE": [-0.99, 0.3, 9.1, 9.7, 10.1], "bonds_at_the_saddle": "C–O 2.36 Å", "log10_prefactor": 12.3}, {"step": "OC(O)CC(O)CF2O* → OC(O)CC(O)CFO* + F*", "times": "2", "rev-vdW-DF2": [-0.55, 0.12, 11.5, 11.7, 11.8], "r²SCAN+rVV10": [-0.43, 0.14, 11.2, 11.5, 11.7], "optB88-vdW": [-0.63, 0.09, 11.7, 11.9, 12.0], "RPBE": [-1.02, 0.16, 11.0, 11.3, 11.5], "bonds_at_the_saddle": "C–F 1.60 Å", "log10_prefactor": 12.7}, {"step": "OC(O)CC(O)CFO* → OC(O)CC(O)CO* + F*", "times": "2", "rev-vdW-DF2": [0.56, 1.4, 3.5, 5.1], "r²SCAN+rVV10": [0.39, 1.26, 1.0, 3.2, 4.8], "optB88-vdW": [0.53, 1.19, 1.7, 3.8, 5.3], "RPBE": [0.75, 1.4, -0.5, 2.0, 3.8], "bonds_at_the_saddle": "C–F 1.68 Å", "log10_prefactor": 14.3}, {"step": "OC(O)CC(O)CO* + O* → OC(O)C(O)CC(O)O*", "times": "2", "rev-vdW-DF2": [-0.91, 0.42, 7.7, 8.5, 9.1], "r²SCAN+rVV10": [-1.04, 0.36, 8.3, 9.0, 9.5], "optB88-vdW": [-0.87, 0.4, 8.0, 8.7, 9.2], "RPBE": [-0.66, 0.72, 4.5, 5.9, 6.8], "bonds_at_the_saddle": "C–O 2.28 Å", "log10_prefactor": 12.2}, {"step": "OC(O)C(O)CC(O)O* → CC(O)C(O)O* + CO2*", "times": "2", "rev-vdW-DF2": [0.2, 0.71, 6.2, 7.5, 8.5], "r²SCAN+rVV10": [0.5, 0.86, 4.6, 6.2, 7.3], "optB88-vdW": [0.16, 0.69, 6.4, 7.7, 8.6], "RPBE": [-0.57, 0.5, 8.5, 9.4, 10.0], "bonds_at_the_saddle": "C–C 2.07 Å", "log10_prefactor": 13.8}, {"step": "CC(O)C(O)O* → CCO* + CO2*", "times": "2", "rev-vdW-DF2": [-1.55, 0.09, 12.7, 12.8, 13.0], "r²SCAN+rVV10": [-1.41, 0.11, 12.4, 12.6, 12.8], "optB88-vdW": [-1.6, 0.09, 12.7, 12.8, 12.9], "RPBE": [-2.22, 0.06, 13.0, 13.1, 13.1], "bonds_at_the_saddle": "C–C 1.80 Å", "log10_prefactor": 13.6}, {"step": "OCFO* → CO2* + F*", "times": "2", "rev-vdW-DF2": [-0.13, 0.54, 8.1, 9.1, 9.8], "r²SCAN+rVV10": [-0.1, 0.59, 7.6, 8.7, 9.5], "optB88-vdW": [-0.19, 0.51, 8.5, 9.4, 10.1], "RPBE": [-0.41, 0.51, 8.5, 9.4, 10.0], "bonds_at_the_saddle": "C–F 1.62 Å", "log10_prefactor": 13.9}, {"step": "CCO* + O* → CC(O)O*", "times": "2", "rev-vdW-DF2": [0.86, 1.18, 0.2, 2.4, 3.9], "r²SCAN+rVV10": [1.08, 1.3, -1.1, 1.3, 3.0], "optB88-vdW": [0.9, 1.21, -0.1, 2.1, 3.6], "RPBE": [0.78, 1.28, -0.9, 1.5, 3.1], "bonds_at_the_saddle": "C–O 1.79 Å", "log10_prefactor": 12.8}, {"step": "CC(O)O* → CO2* + C*", "times": "2", "rev-vdW-DF2": [0.43, 0.76, 5.6, 7.0, 8.0], "r²SCAN+rVV10": [0.47, 0.78, 5.4, 6.9, 7.9], "optB88-vdW": [0.41, 0.75, 5.7, 7.1, 8.1], "RPBE": [0.1, 0.69, 6.3, 7.6, 8.5], "bonds_at_the_saddle": "C–C 2.13 Å", "log10_prefactor": 13.7}, {"step": "C* + O* → CO*", "times": "2", "rev-vdW-DF2": [-2.74, 0.99, 3.0, 4.8, 6.1], "r²SCAN+rVV10": [-2.49, 1.15, 1.2, 3.3, 4.8], "optB88-vdW": [-2.74, 0.99, 3.0, 4.8, 6.1], "RPBE": [-3.07, 0.97, 3.2, 5.0, 6.2], "bonds_at_the_saddle": "C–O 2.02 Å", "log10_prefactor": 13.5}, {"step": "CO* + O* → CO2*", "times": "2", "rev-vdW-DF2": [-0.66, 0.68, 6.0, 7.2, 8.1], "r²SCAN+rVV10": [-0.32, 0.81, 4.6, 6.1, 7.1], "optB88-vdW": [-0.69, 0.65, 6.3, 7.5, 8.3], "RPBE": [-1.24, 0.62, 6.6, 7.7, 8.6], "bonds_at_the_saddle": "C–O 1.73 Å", "log10_prefactor": 13.2}, {"step": "CO2* → CO2(g)", "times": "10", "rev-vdW-DF2": [0.14, 0.14, 12.6, 12.7, 12.8], "r²SCAN+rVV10": [0.21, 0.21, 11.9, 12.1, 12.2], "optB88-vdW": [0.19, 0.19, 12.1, 12.3, 12.4], "RPBE": [-0.08, 0.0, 13.0, 13.1, 13.1], "log10_prefactor": 14.0}]}, {"dose": "H2", "sum": "6 H2(g) + 12 F* → 12 HF(g)", "steps": [{"step": "H2(g) → H2*", "times": "6", "rev-vdW-DF2": [-0.04, 0.0, 5.8, 5.7, 5.7], "r²SCAN+rVV10": [-0.05, 0.0, 5.8, 5.7, 5.7], "optB88-vdW": [-0.05, 0.0, 5.8, 5.7, 5.7], "RPBE": [0.02, 0.02, 5.8, 5.7, 5.7]}, {"step": "H2* → 2 H*", "times": "6", "rev-vdW-DF2": [-0.37, 0.55, 4.8, 5.6, 6.2], "r²SCAN+rVV10": [-0.67, 0.33, 7.1, 7.5, 7.7], "optB88-vdW": [-0.27, 0.67, 3.5, 4.6, 5.3], "RPBE": [-0.19, 0.75, 2.7, 3.9, 4.7], "bonds_at_the_saddle": "H–H 1.00 Å", "log10_prefactor": 10.4}, {"step": "F* + H* → HF*", "times": "12", "rev-vdW-DF2": [0.23, 1.08, 2.9, 4.8, 6.2], "r²SCAN+rVV10": [0.61, 1.38, -0.3, 2.2, 4.0], "optB88-vdW": [0.25, 1.1, 2.7, 4.7, 6.1], "RPBE": [-0.12, 0.96, 4.2, 5.9, 7.2], "bonds_at_the_saddle": "F–H 1.49 Å", "log10_prefactor": 14.4}, {"step": "HF* → HF(g)", "times": "12", "rev-vdW-DF2": [0.15, 0.15, 11.9, 12.1, 12.2], "r²SCAN+rVV10": [0.2, 0.2, 11.4, 11.6, 11.8], "optB88-vdW": [0.17, 0.17, 11.7, 11.9, 12.0], "RPBE": [0.02, 0.02, 13.0, 13.1, 13.1], "log10_prefactor": 13.4}]}]}, "competing_reactions": {"fastest_steps_of_each_reactant_and_ligand": {"Cu(hfac)2*": [{"step": "Cu(hfac)2* → Cu(hfac)* + hfac*", "values": "as above"}, {"step": "Cu(hfac)2* + O* → Cu(CF3C(O)CC(CF3)O)(hfac)* + OH*", "rev-vdW-DF2": [-0.21, 0.78, 6.2, 7.3, 8.2], "r²SCAN+rVV10": [-0.43, 0.73, 6.7, 7.8, 8.6], "optB88-vdW": [-0.12, 0.82, 5.8, 7.0, 7.9], "RPBE": [0.36, 1.37, -0.1, 2.2, 3.8], "bonds_at_the_saddle": "C–H 1.42 Å, H–O 1.24 Å", "log10_prefactor": 14.2}, {"step": "Cu(hfac)2* + H* → Cu(hfac)* + Hhfac*", "rev-vdW-DF2": [0.15, 5.1, 6.6, 7.7], "r²SCAN+rVV10": [0.53, 1.07, 2.7, 4.6, 6.0], "optB88-vdW": [0.25, 0.87, 4.8, 6.3, 7.4], "RPBE": [-0.54, 0.67, 6.9, 8.1, 8.9], "bonds_at_the_saddle": "Cu–O 2.40 Å, O–H 1.35 Å", "log10_prefactor": 14.0}, {"step": "Cu(hfac)2* → Cu(hfac)2(g)", "rev-vdW-DF2": [1.65, 1.65, 0.3, 3.3, 5.3], "r²SCAN+rVV10": [2.08, 2.08, -4.2, -0.5, 2.1], "optB88-vdW": [2.04, 2.04, -3.8, -0.1, 2.4], "RPBE": [-0.42, 0.0, 13.0, 13.1, 13.1], "log10_prefactor": 17.8}], "O2*": [{"step": "O2* → 2 O*", "values": "as above"}, {"step": "O2* → O2(g)", "rev-vdW-DF2": [0.99, 0.99, 6.3, 8.0, 9.2], "r²SCAN+rVV10": [1.16, 1.16, 4.5, 6.6, 8.0], "optB88-vdW": [1.06, 1.06, 5.6, 7.4, 8.7], "RPBE": [0.18, 0.18, 13.0, 13.1, 13.1], "log10_prefactor": 16.8}], "H2*": [{"step": "H2* → H2(g)", "values": "as above"}, {"step": "H2* → 2 H*", "values": "as above"}], "hfac*": [{"step": "hfac* + O* → CF3C(O)CC(CF3)O* + OH*", "rev-vdW-DF2": [-0.19, 0.71, 6.3, 7.3, 8.1], "r²SCAN+rVV10": [-0.28, 0.77, 5.6, 6.7, 7.6], "optB88-vdW": [-0.12, 0.77, 5.6, 6.8, 7.6], "RPBE": [0.05, 0.87, 4.5, 5.9, 6.8], "bonds_at_the_saddle": "C–H 1.35 Å, H–O 1.30 Å", "log10_prefactor": 13.5}, {"step": "hfac* → CF2C(O)CHC(CF3)O* + F*", "rev-vdW-DF2": [0.14, 0.92, 3.3, 4.9, 6.0], "r²SCAN+rVV10": [-0.16, 0.85, 4.0, 5.5, 6.5], "optB88-vdW": [0.12, 0.87, 3.8, 5.3, 6.4], "RPBE": [0.69, 1.33, -1.2, 1.2, 2.9], "bonds_at_the_saddle": "C–F 1.93 Å", "log10_prefactor": 13.0}, {"step": "hfac* → CF3C(O)CC(CF3)O* + H*", "values": "as above"}]}, "the_precursor_alone": {"gases_given_off_less_taken_up_per_nm2": {"Cu(hfac)2(g)": -2.0, "HF(g)": 1.2, "Hhfac(g)": 1.1, "C2H2(g)": 0.13, "H2(g)": 0.056, "C2H4(g)": 0.018}, "left_on_each_nm2": {"CF3C(O)CC(CF3)O*": 2.5, "F*": 0.67, "CCO*": 0.62}, "one_of_its_routes": "Cu(hfac)2(g) → Cu(s) + Hhfac(g) + CF3C(O)CC(CF3)O*", "steps": [{"step": "Cu(hfac)2(g) → Cu(hfac)2*", "values": "as above"}, {"step": "Cu(hfac)2* → Cu(hfac)* + hfac*", "values": "as above"}, {"step": "Cu(hfac)* → Cu* + hfac*", "values": "as above"}, {"step": "hfac* → CF3C(O)CC(CF3)O* + H*", "values": "as above"}, {"step": "hfac* + H* → Hhfac*", "rev-vdW-DF2": [0.1, 0.88, 4.4, 6.0, 7.1], "r²SCAN+rVV10": [0.54, 1.17, 1.4, 3.5, 5.0], "optB88-vdW": [0.1, 0.91, 4.1, 5.8, 6.9], "RPBE": [-0.38, 0.68, 6.5, 7.8, 8.6], "bonds_at_the_saddle": "O–H 1.37 Å", "log10_prefactor": 13.7}, {"step": "Hhfac* → Hhfac(g)", "rev-vdW-DF2": [0.47, 0.47, 12.9, 13.1, 13.1], "r²SCAN+rVV10": [0.67, 0.67, 10.7, 11.8, 12.5], "optB88-vdW": [0.66, 0.66, 10.8, 11.9, 12.6], "RPBE": [-0.35, 0.0, 13.0, 13.1, 13.1], "log10_prefactor": 17.2}, {"step": "Cu* → Cu(s)", "values": "as above"}]}, "by_thermodynamics": {"about": "Each reactant's most favourable overall reaction by itself or with the film, whatever its rate, among the calculated solids and this network's gases, by rev-vdW-DF2's free energy at 300 °C.", "Cu(hfac)2": {"reaction": "Cu(hfac)2(g) → Cu(s) + 11/2 C(s) + 5/2 CF4(g) + 2 CO2(g) + 2 HF(g)", "electronic energy, and free energy at 200, 300 and 400 °C with each gas at 1 bar, in eV": {"rev-vdW-DF2": [-4.89, -8.8, -9.55, -10.29], "r²SCAN+rVV10": [-4.57, -8.49, -9.24, -9.98], "optB88-vdW": [-4.75, -8.67, -9.42, -10.16], "RPBE": [-5.14, -9.05, -9.8, -10.54]}, "agreement": "The functionals agree on the sign at 300 °C, where they differ by up to 0.56 eV, or 6% of its mean size."}, "O2": {"reaction": "4 Cu(s) + O2(g) → 2 Cu2O(s)", "electronic energy, and free energy at 200, 300 and 400 °C with each gas at 1 bar, in eV": {"rev-vdW-DF2": [-2.82, -2.08, -1.93, -1.79], "r²SCAN+rVV10": [-2.95, -2.21, -2.06, -1.92], "optB88-vdW": [-3.21, -2.47, -2.33, -2.18], "RPBE": [-1.99, -1.24, -1.1, -0.95]}, "agreement": "The functionals agree on the sign at 300 °C, where they differ by up to 1.23 eV, or 66% of its mean size."}, "H2": "none"}, "decomposition_in_the_gas": {"method": "Single points in Gaussian bases in our DFT code, on PBE0-D3(BJ) structures, for the single steps that a search with the learned potential OrbMol-v2 found likeliest. Saddles have transition-state theory's rates, and bonds that break without one a ceiling, from rejoining at every collision. The rates are for 10 Pa of the vapour in 100 Pa of N2, and are forward ones alone, so less is lost where the products rejoin. Surfaces, chains and routes of several steps aren't counted, and can be far faster. Against 5 measured rates of silanes' and aluminium alkyls' eliminations at high pressure, the rates were off by a mean factor of 18.1 in ωB97M-V, 19.8 in PBE0-D3(BJ) and 86.0 in r²SCAN-D4. As free-energy barriers, in ωB97M-V, 8 differences between them of over 0.2 eV (0.68 on average) were 29% off, and 100% had the right sign. So ωB97M-V missed our pass mark (tenfold, with differences under 50% off and 85% right in sign). No transition metal's rate was checked, nor the slowing at low pressure. These rates aren't in the simulation.", "Cu(hfac)2": {"fastest_at_400_°C": "Cu(hfac)2 → Cu(hfac) + hfac", "log10 of a ceiling on the calculated channels' forward rate per second at 200, 300 and 400 °C": {"ωB97M-V": [-12.0, -6.1, -2.0], "PBE0-D3(BJ)": [-12.3, -6.5, -2.4], "r²SCAN-D4": [-9.9, -5.6, -2.3], "ωB97M(2)": [-8.6, -3.4, 0.3]}}, "O2": {"fastest_at_400_°C": "O2 → 2 O", "log10 of a ceiling on the calculated channels' forward rate per second at 200, 300 and 400 °C": {"ωB97M-V": [-48.3, -38.7, -32.0], "PBE0-D3(BJ)": [-49.1, -39.4, -32.5], "r²SCAN-D4": [-51.4, -41.2, -34.1], "ωB97M(2)": [-47.9, -38.4, -31.7], "CCSD(T)": [-45.8, -36.6, -30.2]}}, "H2": {"fastest_at_400_°C": "H2 → 2 H", "log10 of a ceiling on the calculated channels' forward rate per second at 200, 300 and 400 °C": {"ωB97M-V": [-39.8, -31.6, -25.8], "PBE0-D3(BJ)": [-38.0, -30.1, -24.5], "r²SCAN-D4": [-39.4, -31.3, -25.6], "ωB97M(2)": [-39.8, -31.6, -25.8], "CCSD(T)": [-40.2, -31.9, -26.1]}}}}, "simulated_growth": {"about": "Simulated every 25 °C. Growth is the metal's atoms a nm² in the last cycle, and counts from 0.15. It's unlimited, as in chemical vapour deposition, if it's over 30 or if a dose of the precursor by itself still deposits over a quarter as much after 200 to 1,900 s of it, on the shared steps, which lack any traps or routes that this cycle's add. That deposit may then still be changing, by tenfold or more. What one reactant deposits otherwise is named at about that share, and etching is a net loss of the metal. Such rates assume an endless supply of gas. Self-limited growth needn't be saturated, since the cycle may clear the residues that stop a reactant by itself. A window is where growth is self-limited, the metal's share of the deposit is within 9 at.% of the film's, the precursor doesn't go on depositing with its residues, and no foreign solid is named. One is named only if it's favoured at the end of every dose (in unlimited growth, of the precursor's), among the elements and the incomplete set of compounds, nearly all binary, that were calculated. The face also has to hold over one atom a nm² of each of its foreign elements, even if only in whole ligands, so a solid may be favoured within a window too. Of several, the one that gains most for each of its atoms is named, though another may be more stable. Where the cycles swing, and no solid passes that test in all of them, one that passes it in over half of them is named. Wherever growth passed those tests as self-limited, up to five cycles were also run with the precursor's dose 100 times as long, and likewise with that of any co-reactant with Al or Zn. The precursor's part of a deposit is its metal, and that co-reactant's is all the rest. Unless that part was then under 4.5 atoms a nm², or under 7.5 times the usual growth, whole runs followed with the dose 10 and 100 times as long, and one that swings gives its mean. A rise from one length to the next is steep if each usual dose's length adds over 0.15 atoms a nm², and over a quarter of the usual growth. Growth doesn't count as self-limited where that part passes 45 atoms a nm² (80 for the precursor on a metal, with a co-reactant of Si or B, or with one of Al or Zn where the precursor alone deposits under 0.15) with or after a steep rise, even if it then levels off. Where the hundredfold dose gave under 45, but over 13.5 and over 22.5 times the usual growth, a dose 1,000 times as long was run too, which counts only if its own rise is steep. All those runs start from the clean face, which a longer dose can poison sooner, so a rise can be missed. All four functionals put every checked deposition from a halide, a carbonyl or RuO4 too far uphill, by about half of its enthalpy's mean size, so a lack of growth, or etching, may be false even where they agree.", "doubt": "As the precursor lands, a ligand already lets go of much of its hold on the metal, so its binding includes that, and its first barriers aren't those of the whole molecule. Whether a search finds such a form is partly chance, and can make similar precursors' binding differ by over 2 eV. The precursor's carbon has no sink in the model's main runs, so any that stays shuts the face, and limits the growth by assumption. A lack of deposition by the precursor alone, or a window's upper end, is therefore no sign that it's stable. In the other limit, if its carbon can also become graphite with no barrier, which may be too easy, the precursor alone still stops up to 650 °C in rev-vdW-DF2. Other residues, or fragments that don't reach bare C, can still shut the face, so that is no sign of stability either. At 225 °C in optB88-vdW the cycles don't settle, but swing, and their mean is given. Such swings need the model's uniform layer, and may not be real. Near or below the simulated amounts of O*, DFT's layers rebuild the face or react, so their saturation is unsure, and a real face may go on reacting.", "rev-vdW-DF2": {"outcomes": {"50 to 150 °C": "no growth of Cu, with solid C favoured", "175 to 350 °C": "self-limited growth, with solid C favoured", "375 to 650 °C": "self-limited growth"}, "°C": [100, 150, 200, 250, 300, 350], "Cu in a cycle": [0, 0.041, 2.1, 2.2, 1.9], "Cu from the precursor alone, with no sink for its carbon": [0, 0, 0, 0, 0, 0, 0], "Cu from the precursor alone, if its residues can form solids, and its carbon graphite, with no barrier": [0, 0, 0, 0, 0, 0, 0], "C left in broken ligands by its first dose": [3.1, 10, 14, 14, 14, 14, 14], "at_150_°C_where_the_cycles_give_no_growth": {"left_on_each_nm2": {"CF3C(O)O*": 5.1, "O*": 3.4, "F*": 0.065}, "most_limiting_step": "H* + O* → OH*, in the dose and purge of H2. Its barrier on the bare face is 1.07 eV. Made ten times faster both ways, it raises the growth a few cycles later from 0.041 to 0.071, the most of 49 tried that pile up no residue. Over the last 20 of 200 more cycles the mean growth is 0.086 with that haste, and 0.041 without."}}, "r²SCAN+rVV10": {"outcomes": {"50 to 125 °C": "no growth of Cu, with solid C favoured", "150 °C": "no growth of Cu", "175 to 200 °C": "self-limited growth", "225 to 300 °C": "self-limited growth, with solid C favoured", "325 to 650 °C": "self-limited growth"}, "°C": [100, 150, 200, 250, 300, 350], "Cu in a cycle": [0, 0.12, 1.1], "Cu from the precursor alone, with no sink for its carbon": [0, 0, 0, 0, 0, 0, 0], "Cu from the precursor alone, if its residues can form solids, and its carbon graphite, with no barrier": [0, 0, 0, 0, 0, 0, 0], "C left in broken ligands by its first dose": [3.9, 11, 14, 14, 12, 11, 10], "at_150_°C_where_the_cycles_give_no_growth": {"left_on_each_nm2": {"CF3C(O)O*": 4.6, "F*": 0.21, "OC(O)CC(O)CFO*": 0.06}, "most_limiting_step": "CF3C(O)O* → CF2C(O)O* + F*, in the dose and purge of H2. Its barrier on the bare face is 1.27 eV. Made ten times faster both ways, it raises the growth a few cycles later from 0.12 to 0.32, the most of 54 tried that pile up no residue. Over the last 20 of 200 more cycles the mean growth is 0.32 with that haste, and 0.12 without."}}, "optB88-vdW": {"outcomes": {"50 to 175 °C": "no growth of Cu, with solid C favoured", "200 °C": "self-limited growth, with solid C favoured", "225 °C": "self-limited growth", "250 to 350 °C": "self-limited growth, with solid C favoured", "375 to 650 °C": "self-limited growth"}, "°C": [100, 150, 200, 250, 300, 350], "Cu in a cycle": [0.0094, 0.01, 0.48, 2.2, 2.0, 1.8], "Cu from the precursor alone, with no sink for its carbon": [0, 0, 0, 0, 0, 0, 0], "Cu from the precursor alone, if its residues can form solids, and its carbon graphite, with no barrier": [0, 0, 0, 0, 0, 0, 0], "still_changing_in_the_last_cycle": "100 °C", "where_the_layer_swings_from_cycle_to_cycle_so_that_the_last_ones'_mean_is_given": "225 °C", "C left in broken ligands by its first dose": [0.4, 4.8, 12, 14, 14, 14, 13], "at_175_°C_where_the_cycles_give_no_growth": {"left_on_each_nm2": {"O*": 7.9, "CF3C(O)O*": 4.2}, "most_limiting_step": "H2* → 2 H*, in the dose and purge of H2. Its barrier on the bare face is 0.67 eV. Made ten times faster both ways, it raises the growth a few cycles later from 0.1 to 0.8, the most of 41 tried that pile up no residue. Over the last 20 of 200 more cycles the mean growth is 1 with that haste, and 0.1 without."}}, "RPBE": {"outcomes": {"50 to 200 °C": "no growth of Cu, with solid Cu2O favoured", "225 to 650 °C": "no growth of Cu"}, "°C": [100, 150, 200, 250, 300, 350], "Cu in a cycle": [0, 0, 0, 0, 0, 0, 0], "Cu from the precursor alone, with no sink for its carbon": [0, 0, 0, 0, 0, 0, 0], "Cu from the precursor alone, if its residues can form solids, and its carbon graphite, with no barrier": [0, 0, 0, 0, 0, 0, 0], "C left in broken ligands by its first dose": [0, 0, 0, 0, 0, 0, 0], "at_400_°C_where_the_cycles_give_no_growth": {"left_on_each_nm2": {}, "most_limiting_step": "hfac* → CF3C(O)CC(CF3)O* + H*, in the dose and purge of Cu(hfac)2. Its barrier on the bare face is 1.30 eV. Made ten times faster both ways, it raises the growth a few cycles later from 5.2e-05 to 0.0002, the most of 38 tried that pile up no residue. Over the last 20 of 200 more cycles the mean growth is 0.0002 with that haste, and 5.2e-05 without."}}, "rev-vdW-DF2, if every adsorbate crowds every other": {"50 to 75 °C": "no growth of Cu", "100 to 300 °C": "no growth of Cu, with solid C favoured", "325 to 350 °C": "no growth of Cu, with solid CuO favoured", "375 °C": "self-limited growth, with solid Cu2O favoured", "400 to 650 °C": "self-limited growth"}}, "one_simulated_cycle": {"about": "Only the largest amounts are given.", "doses": [{"dose": "Cu(hfac)2", "gases_given_off_less_taken_up": {"Cu(hfac)2(g)": -1.9, "Hhfac(g)": 1.2, "HF(g)": 1.0, "C2H2(g)": 0.094, "H2(g)": 0.06, "C2H4(g)": 0.014}, "left_after_its_purge": {"CF3C(O)CC(CF3)O*": 2.3, "F*": 0.79, "CCO*": 0.66, "CHC(CF3)O*": 0.17}}, {"dose": "O2", "gases_given_off_less_taken_up": {"O2(g)": -9.7, "CO2(g)": 6.8, "CO(g)": 1.2, "CF2O(g)": 0.4, "HF(g)": 0.17, "CF4(g)": 0.011}, "left_after_its_purge": {"F*": 8.3, "O*": 7.6, "CF3C(O)CC(CF3)O*": 0.99}}, {"dose": "H2", "gases_given_off_less_taken_up": {"HF(g)": 14, "H2(g)": -10, "CO2(g)": 3.2, "H2O(g)": 2.3, "CO(g)": 0.45, "CH2CO(g)": 0.4, "CH4(g)": 0.14}, "left_after_its_purge": {"CCO*": 0.051}}]}, "simulated_window_up_to_400_°C": {"optB88-vdW": "225 and 375 to 400 °C", "RPBE": "none", "rev-vdW-DF2, if every adsorbate crowds every other": "400 °C", "what the precursor's own deposition leaves of each window if its carbon can also become graphite with no barrier": {"optB88-vdW": "225 and 375 to 400 °C"}, "caveat": "Within rev-vdW-DF2's window, a long dose of the precursor by itself favours solid C. It might go on decomposing on that solid, which the model can't show, so a real window may end far lower.", "solids_within_a_cycle": "The model keeps such atoms on top, for another dose to remove, so a real film may be less pure, or that solid.", "self-limited growth, without the window's other conditions": {"r²SCAN+rVV10": "175 to 400 °C", "optB88-vdW": "200 to 400 °C", "RPBE": "none"}}}